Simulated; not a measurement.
{"formula": "TeO2", "space_group": "P4_12_12", "property": "an insulator's quasiparticle gap, as photoemission measures it", "method": {"name": "a repeat of G₀W₀, starting from the crystal as relaxed in r²SCAN", "program": "VASP 6.6.1", "settings": {"start": "r²SCAN"}, "as_run": ["G₀W₀ was repeated only on a coarser k-mesh and with the smaller bases, with no estimate of the repeat's own error. The corrections for finer meshes and for the largest basis are our DFT code's in both results, and are unchecked."], "by_quantity": ["band gap, least direct gap: G₀W₀ from r²SCAN"], "the_first_calculation_in_general": "One step of many-body perturbation theory corrects a starting functional's band edges for screened exchange and correlation. Excitons, phonons and spin–orbit coupling, which usually lower absorption edges, are left out. Started from r²SCAN it averaged 0.1 eV above 24 simple solids' measured gaps, and started from HSE06 0.3, scattering by 0.2. From r²SCAN, shallow filled d levels left gaps too narrow, by 1.4 eV in CuCl and 0.5 in ZnO, probably partly because our basis is incomplete. Our DFT code calculates the quasiparticle levels. Our own scripts extrapolate them in plane waves and k-points, interpolate the corrections onto the crystal's denser bands, and for heavy atoms may estimate spin–orbit coupling from its effect in r²SCAN."}, "caution": "Some of these results are doubtful; see the notes after them.", "values": {"band_gap_by_G₀W₀_from_r²SCAN_in_eV": 4.61, "least_direct_gap_by_G₀W₀_from_r²SCAN_in_eV": 4.68, "excess_of_the_least_direct_gap_over_the_band_gap_by_G₀W₀_from_r²SCAN_in_eV": 0.07}, "structure": {"cell": {"a": 4.845, "c": 7.7}, "sites": [["Te", "4a", 0.0299, 0.0299, 0], ["O", "8b", 0.1392, 0.2618, 0.1841]], "relaxed_in": "r²SCAN", "starting_structure": "a measured one from the Crystallography Open Database"}, "notes_on_the_results": {"notes": ["VASP repeated G₀W₀ from r²SCAN on the ground state's structure, with its own PAW files, on 16 k-points. A band edge lies off that mesh, so the two codes are taken to differ there as they do on it. VASP also repeated the runs that extrapolate the basis, up to a cutoff of 165 eV in the screening, on a coarse mesh. The corrections for finer meshes and higher cutoffs are our DFT code's.", "Band gap by G₀W₀: 4.61 eV with VASP's runs in place of those of our DFT code, against 4.59 from our DFT code alone. The least direct gap is 4.68 eV, against 4.66.", "G₀W₀ was repeated only on a coarser k-mesh and with the smaller bases, with no estimate of the repeat's own error. The corrections for finer meshes and for the largest basis are our DFT code's in both results, and are unchecked."]}, "run_times": {"this_calculation": ["VASP, G₀W₀@r²SCAN quasiparticle energies with their ground state, 4 runs (12 atoms): from 2.4 min (4 k-points, 512 bands, 105 eV screening cutoff) to 19 min (16 k-points, 480 bands, 100 eV screening cutoff) on 16 vCPUs (AMD EPYC), summing to 28 min."]}}